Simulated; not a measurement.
{"formula": "ErSi2", "space_group": "P6/mmm", "property": "relaxed structure and ground state", "method": {"name": "PBE", "program": "our DFT code", "in_general": "The crystal is relaxed with density functional theory in our DFT code, a plane-wave PAW code, using PBE, a GGA functional, with spin. DFT starts from a learned potential's guess (PET-MAD or PET-OMat) where that lies near the starting structure, and from the starting structure too where the guess goes far. A few collinear magnetic orders are tried wherever a moment survives, and the relaxation keeps the starting symmetry unless such an order lowers it. All this is at 0 K, for perfectly ordered crystals, without zero-point energy, spin–orbit coupling, a Hubbard U or long-range dispersion forces.", "caveats": ["Holding 4f in the core can leave false steps in formation energy against La and Lu, which keep it in the valence. We haven't measured them in PBE. A frozen 4f shell overstates the lanthanides' contraction. In our r²SCAN tests against measured cells, insulators' volumes were typically 2% too large with Pr or Nd and 1 to 2% too small with Dy to Tm, against 0.5% too large with Y, La or Lu.", "The real crystal lacks some of its Si. This is the ideal structure, with none missing.", "Our PAW files hold the 4f electrons of Er in the core, as those of a trivalent ion, so its 4f moments and levels are left out unless a method treats that shell by name."]}, "notes": ["Er is calculated as trivalent, with its 4f electrons held in the core, so their moment and levels are left out. Its PAW file is pslibrary's, regenerated by Quantum ESPRESSO 7.5's atomic code with an added f projector that was set by agreement with VASP.", "Holding 4f in the core can leave false steps in formation energy against La and Lu, which keep it in the valence. We haven't measured them in PBE. A frozen 4f shell overstates the lanthanides' contraction. In our r²SCAN tests against measured cells, insulators' volumes were typically 2% too large with Pr or Nd and 1 to 2% too small with Dy to Tm, against 0.5% too large with Y, La or Lu."], "values": {"volume_Å3_per_atom": 18.75, "density_g_per_cm3": 6.59, "formation_energy_eV_per_atom": -0.486, "band_gap_eV": 0.0, "magnetic_order_without_4f_moments": "none"}, "structure": {"cell": {"a": 4.095, "c": 3.873}, "sites": [["Er", "1a", 0, 0, 0], ["Si", "2d", "1/3", "2/3", 0.5]], "relaxed_in": "PBE", "starting_structure": "a calculated one from the Materials Project", "before_relaxation": {"space_group": "P6/mmm", "cell": {"a": 4.07, "c": 3.862}, "sites": [["Er", "1a", 0, 0, 0], ["Si", "2d", "1/3", "2/3", 0.5]]}}, "notes_on_the_results": {"notes": ["Relaxed ErSi₂: space group P6/mmm, 3 atoms in the primitive cell, 18.75 Å³ per atom, 6.59 g/cm³", "Neighbours: Er has 12 Si at 3.06 Å. Si has 3 Si at 2.36 Å and 6 Er at 3.06 Å. The shortest Er–Er distance is 3.87 Å.", "Formation energy: −0.486 eV per atom, from hcp Er (space group P6_3/mmc) and Si (space group Fd-3m).", "Magnetism: no moments. No lower state came from starting with parallel or opposed spins. Er's 4f moment is left out, since its 4f electrons are held in the core.", "Band gap (PBE): none, so it is a metal. The density of states at the Fermi level, averaged over about 0.1 eV, is 0.65 per eV per atom."]}, "run_times": {"this_calculation": ["The learned potential PET-OMat, first guess at the structure, which DFT may not use (3 atoms): 8 s on 4 vCPUs (AMD EPYC).", "Our DFT code, PBE single point, 11 runs: from 3 s (3 atoms, 900 k-points, light settings) to 34 s (6 atoms, 500 k-points, spin-polarised, light settings) on 4 vCPUs (Intel Xeon), summing to 1.9 min.", "Our DFT code, PBE relaxation, 2 runs (3 atoms, 5 steps): 16 s (810 k-points) and 56 s (4,352 k-points) on 4 vCPUs (Intel Xeon).", "Our DFT code, PBE single point with band energies (3 atoms, 10×10×10 k-mesh, bands at 288 k-points): 3 s on 4 vCPUs (AMD EPYC).", "Together these used 13 vCPU-minutes."]}}